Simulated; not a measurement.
{"formula": "CrBr2", "space_group": "C2/m", "property": "relaxed structure and formation energy", "method": {"name": "r²SCAN+U+rVV10 (U = 1 eV on Cr)", "program": "dft", "known_error": "On oxides and halides with a U in our tests, it missed measured formation enthalpies by 0.03 eV per atom and volumes by 2% on average. Its competing phases and elements may have used any of our builds. Put on one zero, their energies agreed within 0.13 meV per atom in nine of ten, but about one magnetic run in fifty ended in another state."}, "notes": ["A learned potential took the relaxation's first steps, and DFT finished it. No distortion of lower symmetry was looked for, except any that an order of spins or orbitals brings, so the crystal may be unstable against one.", "The hull is built from a list of measured and predicted phases of these elements, in the same method. Most of those were relaxed by a learned potential and then loosely by DFT, which in a few left the potential's cell as it was.", "The energies of the metals with a U, and of O₂, F₂ and Cl₂, each have a shift that is fitted to measured formation enthalpies.", "The formation energy is relative to Cr's fitted energy and solid Br₂.", "Its gap is called direct or indirect in the zone of the magnetic cell, which is 4 times as large as the crystal's primitive cell and folds its bands.", "In our tests on five chlorides and bromides, the gap in r²SCAN with a U was up to 1.5 eV too narrow.", "r²SCAN+U+rVV10 can choose the wrong magnetic order, or give one to a crystal that really has none."], "caution": "Some of these results are doubtful; see the notes after them.", "structure": {"cell": {"a": 7.079, "b": 3.64, "c": 6.235, "beta": 94.61}, "sites": [["Cr", "2a", 0, 0, 0], ["Br", "4i", 0.3511, 0, 0.756]], "relaxed_in": "r²SCAN+U+rVV10 (U = 1 eV on Cr)", "before_relaxation": {"source": "a calculated one from the Materials Project", "space_group": "C2/m", "cell": {"a": 7.489, "b": 3.662, "c": 6.507, "beta": 96.41}, "sites": [["Cr", "2a", 0, 0, 0], ["Br", "4i", 0.3542, 0, 0.7668]]}}, "values": {"formation_energy_eV_per_atom": -0.965, "energy_above_hull_meV_per_atom": 0, "band_gap_eV": 1.62, "gap_is_direct": false, "least_direct_gap_eV": 1.64, "density_g_per_cm3": 4.39, "volume_Å3_per_atom": 26.7, "magnetic_order": "antiferromagnetic", "kind_of_order_is_decided_in_this_method": true, "net_moment_μB_per_formula_unit": 0.0, "dimensions_of_bonding": 2, "is_polar": false, "nearest_neighbours_Å": {"Cr–Br": 2.55}, "neighbours": {"Cr": "6 Br (4 at 2.55 and 2 at 3.02 Å) [CrBr₆ octahedron, uneven bonds]", "Br": "3 Cr (2 at 2.55 and 1 at 3.02 Å, the nearest two 91° apart)"}, "shortest_distances_of_other_pairs_Å": {"Cr–Cr": 3.64}, "lowest_mixture_of_other_formulas": [{"formula": "CrBr3", "space_group": "R-3", "share_of_atoms": 0.889, "formation_energy_eV_per_atom": -0.996, "structure_is_from": "the Materials Project"}, {"formula": "Cr", "share_of_atoms": 0.111}], "energy_above_that_mixture_meV_per_atom": -79}, "measured": ["Measured: density 4.36 g/cm³ (monoclinic).", "Measured: density 4.356 g/cm³.", "Measured: density 4.236 g/cm³ (monoclinic, 298 K).", "Measured: formation enthalpy -302.1 kJ/mol (monoclinic, 298 K).", "Measured: formation enthalpy -72.2 kcal/mol (monoclinic, 298 K)."], "notes_on_the_results": {"notes": ["Through its 6 Br, Cr shares edges with 6 Cr.", "The strongest bonds, judged by their lengths, form layers, and the shortest contact between those is Br–Br at 3.85 Å.", "Another structure of this formula, one built by analogy in space group Cmc2_1, is level with the crystal, and has nearly the same volume.", "The lowest calculated mixture of competing phases rests on the fitted energy of Cr, with which that metal's compounds are usually off by 0.1 eV for each of its atoms, and seldom by over 0.3. Alloys and other metal-rich compounds of Cr are left out in r²SCAN+U+rVV10, and one of them might lower the mixture.", "In its magnetic order, a distortion strains the crystal by up to 0.2% and shifts atoms by up to 0.02 Å, which is averaged out in the structure that is given.", "Occupations of the d shells' natural orbitals, out of 1 for each spin, with U = 1 eV on Cr: Cr, majority 0.99 × 3, 0.98, 0.32 and minority 0.18, 0.08, 0.05, 0.04, 0.03.", "The electrons with a U may settle in several states, and this is the lowest that a search found in this cell."]}, "run_times": {"relaxation_and_ground_state": ["r²SCAN+U+rVV10 single point, 17 runs (spin-polarised): from 6 s (3 atoms, 128 k-points, light settings) to 13 s (12 atoms, 40 k-points, light settings) on 4 vCPUs (AMD EPYC), summing to 2.5 min.", "r²SCAN+U+rVV10 single point, 2 runs (12 atoms, spin-polarised, light settings): 8 s (36 k-points) and 8 s (32 k-points) on 16 vCPUs (AMD EPYC).", "r²SCAN+U+rVV10 search for the lowest filling of the orbitals, 2 runs (spin-polarised, light settings): 5 s (3 atoms, 30 k-points) and 11 s (12 atoms, 8 k-points) on 4 vCPUs (AMD EPYC).", "r²SCAN+U+rVV10 relaxation, 2 runs (3 atoms, spin-polarised): 10 s (120 k-points, 2 steps) and 17 s (108 k-points, 8 steps) on 4 vCPUs (AMD EPYC).", "r²SCAN+U+rVV10 relaxation, 7 runs (spin-polarised): from 10 s (3 atoms, 576 k-points, 2 steps) to 18 s (12 atoms, 144 k-points, 2 steps) on 16 vCPUs, summing to 96 s.", "r²SCAN+U+rVV10 single point with band energies, 3 runs (12 atoms, 144 k-points, spin-polarised): from 19 s (bands at 30 k-points) to 27 s (bands at 130 k-points) on 16 vCPUs (AMD EPYC), summing to 67 s.", "Together these used 61 vCPU-minutes."]}}